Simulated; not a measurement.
{"formula": "InSe", "space_group": "P-6m2", "property": "Seebeck coefficient against doping and temperature", "of": {"carriers": "electrons"}, "method": {"name": "Boltzmann equation at a constant relaxation time, on r²SCAN's bands with spin–orbit coupling and without rVV10", "program": "The DFT code and BoltzTraP2 26.3.1", "known_error": "In our tests on 18 doped crystals with gaps under 1 eV in r²SCAN, it missed 76 measured coefficients by 24 μV/K in the median, and nine in ten by under 100. Our checks add no k-points between the lines that a note describes, so a value can occasionally be off by several times what they show, above all where many bands cross near an edge, as in a supercell."}, "notes": ["Each mass is that of one parabolic band with as many electrons and the same conductivity or Seebeck coefficient. Those are of the electrons alone, and count the undoped crystal's own among them.", "The values without an axis are for grains of all orientations side by side.", "While one sign of carrier conducts, the coefficient depends on how the relaxation time changes with energy, and not on its length. The second set of values has scattering in proportion to the density of states, which in doped crystals missed measurements by more, nearly always falling short, and sometimes had the wrong sign.", "Doping only moves the Fermi level in the static crystal's bands, which is crude at 10²¹ per cm³. Phonon drag and polarons are left out, and whether the crystal can be so doped or so heated isn't calculated."], "caution": "Some of these results are doubtful; see the notes after them.", "values": {"net_doping_per_cm3": [1e+18, 1e+19, 1e+20, 1e+21], "seebeck_coefficient_microvolt_per_K": {"300 K": [-228, -79, -22, null], "600 K": [-318, -143, -50, null], "900 K": [-370, -193, -88, null]}, "seebeck_coefficient_with_scattering_by_density_of_states_microvolt_per_K": {"300 K": [-180, -44, -3, null], "600 K": [-262, -91, -4, null], "900 K": [-312, -131, -9, null]}, "seebeck_coefficient_by_axis_microvolt_per_K": {"a": {"300 K": [-230, -81, -24, null], "600 K": [-321, -146, -54, null], "900 K": [-379, -198, -97, null]}, "c": {"300 K": [-225, -76, -20, null], "600 K": [-314, -138, -43, null], "900 K": [-358, -186, -70, null]}}, "conductivity_over_relaxation_time_1e18_per_ohm_m_s": {"300 K": [0.22, 2.0, 13, null], "600 K": [0.2, 1.8, 12, null], "900 K": [0.18, 1.7, 12, null]}, "conductivity_over_relaxation_time_by_axis_1e18_per_ohm_m_s": {"a": {"300 K": [0.19, 1.7, 12, null], "600 K": [0.17, 1.6, 12, null], "900 K": [0.16, 1.5, 11, null]}, "c": {"300 K": [0.28, 2.4, 14, null], "600 K": [0.25, 2.2, 14, null], "900 K": [0.23, 2.0, 13, null]}}, "undoped_seebeck_coefficient_microvolt_per_K": {"600 K": -296, "900 K": -208}, "undoped_seebeck_coefficient_with_scattering_by_density_of_states_microvolt_per_K": {"600 K": -672, "900 K": -458}, "undoped_seebeck_coefficient_by_axis_microvolt_per_K": {"a": {"600 K": -612, "900 K": -420}, "c": {"600 K": -19, "900 K": -8}}, "undoped_conductivity_over_relaxation_time_1e18_per_ohm_m_s": {"600 K": 0.0012, "900 K": 0.029}, "undoped_conductivity_over_relaxation_time_by_axis_1e18_per_ohm_m_s": {"a": {"600 K": 0.00082, "900 K": 0.021}, "c": {"600 K": 0.0019, "900 K": 0.044}}, "undoped_carriers_of_each_sign_per_cm3": {"600 K": 4200000000000000.0, "900 K": 1.2e+17}, "fermi_level_above_the_conduction_band_bottom_eV": {"300 K": [0.01, 0.12, 0.47, null], "600 K": [-0.06, 0.1, 0.46, null], "900 K": [-0.14, 0.07, 0.42, null]}, "conductivity_mass_in_electron_masses": {"300 K": [0.13, 0.14, 0.22, null], "600 K": [0.14, 0.15, 0.23, null], "900 K": [0.16, 0.17, 0.24, null]}, "seebeck_mass_in_electron_masses": {"300 K": [0.12, 0.13, 0.16, null], "600 K": [0.13, 0.13, 0.18, null], "900 K": [0.13, 0.14, 0.22, null]}, "highest_power_factor_over_relaxation_time_1e10_W_per_m_K2_s": {"300 K": 1.4, "600 K": 3.7, "900 K": 12}, "doping_at_that_power_factor_per_cm3": {"300 K": 3e+18, "600 K": 1e+19, "900 K": 2e+20}, "seebeck_coefficient_at_that_power_factor_microvolt_per_K": {"300 K": -138, "600 K": -135, "900 K": -89}, "with_a_coefficient_of_at_least_100_microvolt_per_K": {"highest_power_factor_over_relaxation_time_1e10_W_per_m_K2_s": {"900 K": 7.3}, "doping_at_that_power_factor_per_cm3": {"900 K": 5e+19}, "seebeck_coefficient_at_that_power_factor_microvolt_per_K": {"900 K": -101}}, "gap_of_these_bands_eV": 0.81}, "structure": {"cell": {"a": 4.019, "c": 16.836}, "sites": [["In", "2g", 0, 0, 0.0827], ["In", "2h", "1/3", "2/3", 0.4173], ["Se", "2g", 0, 0, 0.342], ["Se", "2i", "2/3", "1/3", 0.158]], "relaxed_in": "r²SCAN+rVV10", "starting_structure": "a calculated one from the Materials Project"}, "ground_state": {"method": "r²SCAN+rVV10", "program": "dft", "energy_above_hull_meV_per_atom": 0, "magnetic_order": "none"}, "notes_on_the_results": {"notes": ["The bands have a gap of 0.81 eV, against a gap of 0.83 eV without spin–orbit coupling.", "The sums count the calculated bands' states within 1.2 eV of the band edges, with BoltzTraP2's limit on the Fermi function's argument (fd._FD_XMAX) set to 60. For the second set, our script finds the mean squared velocity at each energy in bins of 0.005 meV, on up to eight randomly shifted k-meshes.", "BoltzTraP2 interpolated the bands from 119 k-points that symmetry leaves distinct, and misses further points near the edges by about 1 meV. The crystal's lattice planes lie up to 16.8 Å apart, so each k-point near a band edge was put on a line of 12 across the zone, at right angles to those planes. As a check, the sums were repeated with lines of half as many, and with a Fourier series that is smoother from one line to the next, each time with other random shifts. That changes the given tables of Seebeck coefficients and conductivities by 5% or less, with a coefficient's size taken as at least 86 μV/K and at most 500.", "The undoped values hang on the gap, and the coefficient above all on the assumption that electrons and holes have the same relaxation time. At 600 K they hold only for a perfect crystal, since a real one's defects can outnumber so few carriers. At 300 K so few carriers cross the gap that they aren't given.", "A null Seebeck coefficient at one doping is where the Fermi level would lie over 0.5 eV beyond the gap, which wasn't calculated.", "The highest power factor is sought among the dopings of 10¹⁷ to 10²¹ per cm³ that give the coefficient the carriers' own sign, and leave the Fermi level within 0.5 eV of the gap. At 900 K it is still rising at one of those limits. At 900 K its coefficient is under 100 μV/K in size, so the carriers' own conduction of heat would leave a poor thermoelectric.", "The remaining notes are on the crystal's structure and ground state.", "At its size, the gap in r²SCAN+rVV10 is typically 20 to 40% too narrow, by our tests, and can be under half the real one."]}, "run_times": {"this_property": ["r²SCAN single point, 2 runs (8 atoms): 5 s (72 k-points) and 11 s (243 k-points) on 4 vCPUs (AMD EPYC).", "r²SCAN single point with band energies, 2 runs (8 atoms, 128 k-points): 10 s (bands at 3 k-points) and 23 s (bands at 78 k-points) on 4 vCPUs (AMD EPYC).", "r²SCAN+SOC single point with band energies, 3 runs (8 atoms, 98 k-points): from 14 s (bands at 15 k-points) to 21 s (bands at 38 k-points) on 16 vCPUs (AMD EPYC), summing to 52 s.", "r²SCAN+SOC single point with band energies (8 atoms, 98 k-points, bands at 76 k-points): 4.5 min on 4 vCPUs (Intel Xeon).", "BoltzTraP2, band interpolation and Boltzmann transport, 3 runs (8 atoms, 14 bands): from 17 s to 19 s (both of those: 119 irreducible k-points) on 4 vCPUs (AMD EPYC), summing to 53 s.", "Together these used 39 vCPU-minutes."]}}